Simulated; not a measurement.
{"formula": "V6PtGa", "space_group": "Pm-3", "property": "surface energy and work function", "of": {"face": "(1 1 0)", "termination": "half a plane of V, with 2 V at 0.85 Å and PtGa at 1.69 Å beneath it as cut"}, "method": {"name": "r²SCAN on a slab", "program": "dft", "known_error": "In our r²SCAN tests on four faces of Fe and Ni, work functions were 0.25 to 1.0 eV too low, and Fe's mean surface energy matched measurement; other magnets' are untested."}, "notes": ["The slab was started in the crystal's magnetic order, and no other was tried at the face.", "The surface stress is rough: in our test on one face of a metal, it went from 0.8 to 1.9 N/m with the mesh and the thickness.", "The moments are sizes, for each element's outermost atoms, however deep those lie. Each is within a sphere whose radius is about 0.4 of its atom's shortest bond, so a change in that bond at the face changes the value by that alone.", "The cut leaves half of one plane on each side, and a face that ends in a whole plane can have very different values.", "The cut breaks 43.3 V–V (2.37 to 2.94 Å), 12.4 V–Ga (2.67 to 2.68 Å) and 12.4 V–Pt (2.67 Å) bonds per nm², for the two new faces together.", "The slab is bare and stoichiometric. A learned potential (PET-OMat) chose its cut and starting positions, from which r²SCAN relaxed it. A reconstruction may have been missed, and no other thickness was tried.", "The values leave out spin–orbit coupling."], "caution": "The crystal's structure or ground state is in some doubt; see the notes after the results.", "values": {"surface_energy_J_per_m2": 2.71, "work_function_eV": 4.02, "tensile_surface_stress_averaged_over_directions_N_per_m": 0.4, "outer_atoms_move_out_from_slab_middle_A": {"V": {"least": -0.25, "greatest": -0.15}}, "moment_within_spheres_of_topmost_atoms_μB": {"V": 1.38}, "their_moment_within_spheres_in_the_crystal_μB": {"V": 0.58}}, "structure": {"cell": {"a": 4.781}, "sites": [["V", "6f", 0.2484, 0, 0.5], ["Pt", "1a", 0, 0, 0], ["Ga", "1b", 0.5, 0.5, 0.5]], "relaxed_in": "r²SCAN", "starting_structure": "a calculated one from the Open Quantum Materials Database", "slab": {"atoms": 64, "thickness_A": 13.5, "surface_cell": {"a": 4.78, "b": 13.54, "gamma": 90.0}}}, "ground_state": {"method": "r²SCAN", "program": "dft", "energy_above_hull_meV_per_atom": 9, "magnetic_order": "antiferromagnetic", "kind_of_order_is_decided_in_this_method": false}, "notes_on_the_results": {"notes": ["Another cut of this face gives 2.72 J/m², as the mean of its two sides.", "The remaining notes are on the crystal's structure and ground state.", "The magnetic order is undecided, since the lowest states are too close to rank with confidence. DFT often gives a metal weak moments that the real one lacks, so this one's may not be real.", "In its magnetic order, a distortion strains the crystal by up to 0.2%, which is averaged out in the structure that is given."]}, "run_times": {"this_property": ["The learned potential PET-OMat, first guess at the structure, which DFT may not use (8 atoms): 18 s on 4 vCPUs (Intel Xeon).", "The learned potential PET-OMat, screening and relaxations of candidate slabs, 3 runs (at most 96 atoms): from 53 s (1 face) to 2.2 min (9 faces) on 16 vCPUs, summing to 4.1 min.", "r²SCAN relaxation in a fixed cell, 6 runs (spin-polarised, cell with vacuum): from 9.1 min (24 atoms, 64 k-points, 7 steps) to 71 min (64 atoms, 24 k-points, 11 steps) on 16 vCPUs, summing to 2.4 h.", "r²SCAN single point, 12 runs (spin-polarised): from 25 s (8 atoms, 1,536 k-points) to 22 min (64 atoms, 40 k-points, cell with vacuum) on 16 vCPUs, summing to 95 min.", "Together these used 64 vCPU-hours.", "These runs were for 6 cuts of its faces together."]}}